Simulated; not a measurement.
{"formula": "InSbS4", "space_group": "P2/m", "property": "band gap under pressure", "method": {"name": "r²SCAN+rVV10, from cells of slightly less and more volume with the shape and atoms relaxed, at 0 K", "program": "dft", "known_error": "In our tests of r²SCAN on nine mostly stiff crystals without moments, the gap's dE/d ln V was on average 1.0 eV from the measured one and its dE/dP 7 meV per GPa, though a soft crystal's error per GPa can be many times that."}, "notes": ["Its molecules, chains or layers are only weakly bound to one another, so the modulus, and any slope per GPa, is rough.", "The slopes leave out spin–orbit coupling, which can change them.", "The remaining notes are on the crystal's structure and ground state.", "Without spin–orbit coupling, a narrow gap in r²SCAN+rVV10 of a compound of Sb, Te, Hg or Tl can be too wide as well as too narrow."], "caution": "Some of these results are doubtful; see the notes after them.", "values": {"gap_slope_with_pressure_meV_per_GPa": -23.0, "gap_slope_with_log_volume_eV": 0.58, "least_direct_gap_slope_with_log_volume_eV": -0.74, "hydrostatic_bulk_modulus_GPa": 25.1}, "structure": {"cell": {"a": 6.381, "b": 3.666, "c": 5.909, "beta": 89.8}, "sites": [["In", "1a", 0, 0, 0], ["Sb", "1e", 0.5, 0.5, 0], ["S", "2m", 0.3423, 0, 0.251], ["S", "2n", 0.1817, 0.5, 0.7544]], "relaxed_in": "r²SCAN+rVV10", "starting_structure": "a calculated one from the Alexandria database"}, "ground_state": {"method": "r²SCAN+rVV10", "program": "dft", "energy_above_hull_meV_per_atom": 66, "band_gap_eV": 0.56, "band_gap_with_spin_orbit_eV": 0.57, "magnetic_order": "none"}, "notes_on_the_results": {"notes": ["With 2% less and more volume (steps of 0.02 in ln V), and the shape and atoms relaxed, the pressure changes by +0.55 and −0.45 GPa, which is a bulk modulus of 25.1 GPa. Each 1% of volume changes a by 0.10%, b by 0.09% and c by 0.80%, and the angles too.", "The r²SCAN+rVV10 gap changes by −10 meV when squeezed and by +13 meV when stretched, so dE/d ln V is 0.58 eV and dE/dP is −23.0 meV per GPa.", "The least direct gap changes by +16 meV when squeezed and by −13 meV when stretched, so its dE/d ln V is −0.74 eV and its dE/dP is 29.5 meV per GPa.", "A slope of under 1 eV in the volume is within the method's error, so even its sign is unsure."]}, "run_times": {"this_property": ["r²SCAN+rVV10 relaxation in a fixed cell, 9 runs (6 atoms, 280 k-points): from 6 s (1 step) to 20 s (4 steps) on 16 vCPUs, summing to 1.7 min.", "r²SCAN+rVV10 single point with band energies, 3 runs (6 atoms, 168 k-points): from 11 s (bands at 70 k-points) to 13 s (bands at 48 k-points) on 4 vCPUs (AMD EPYC), summing to 36 s.", "Together these used 29 vCPU-minutes."]}}